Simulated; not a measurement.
{"material": "amorphous Sb₂₉Ge₂₁In₁₀Se₄₀", "family": "infrared chalcogenide glasses", "design": {"base": "Se", "second": "Ge", "second_percent": 21, "third": "In", "third_percent": 10, "fourth": "Sb", "fourth_percent": 29}, "nominal_atomic_percent": {"Ge": 21.0, "In": 10.0, "Sb": 29.0, "Se": 40.0}, "method": "One cell of this glass, which learned potentials quenched from the melt and DFT then relaxed. One cell's values scatter about the glass's. The melts were cooled under a load, which was chosen to bring six trial glasses near their measured densities. So fast a quench leaves more disorder than a real glass has, and the composition may really crystallise or unmix. The cells were relaxed in r²SCAN+rVV10 at one k-point, without spin, first by VASP and then more tightly by our DFT code, which moved this cell's atoms by up to 0.88 Å. The density, the neighbours, the spectrum and HSE06's levels are our DFT code's, of the cells as it left them. The moduli, the formation energy and any dielectric constant are VASP's, of the cells as VASP had left them. A cell counts as relaxed if no force is over 0.15 eV/Å. A learned potential proposes how the ions follow a strain or a field, and directions in which it slides are pinned. That can leave one cell's modulus a fifth too high. The moduli are Voigt's averages, an upper bound. Neighbours are counted within 0.4 Å of the sum of their covalent radii but not across four-membered rings, and their means are over the atoms. The mean bond length averages each kind of bond's median. The formation energy is from the elements' crystals and molecules, whose runs had their own cutoff and k-meshes, with no correction. The electrons' responses are plain r²SCAN's. The spectrum is our DFT code's, of independent electrons on a 2×2×2 mesh, with the empty bands raised by HSE06's shift. Tauc's line is fitted where α is 100,000 to 400,000 per cm. The index is at 1550 nm, from that spectrum alone. The index leaves out the defects' absorption, below the Tauc gap or under 0.25 eV in r²SCAN. A nearly gapless cell's index can be a fifth from the others'. In plain r²SCAN this cell's gap is 0.43 eV at Γ, but 0.18 eV on the spectrum's mesh, so a gap at Γ overstates its band gap.", "check_against_measurements": {"summary": "Against measurements on chalcogenide films and glasses, this method's mean error, and its root-mean-square error in a change, were: density 3% low and 4% (32 cases, and 1 with no value); Young's modulus 14% low and 20% (32 cases); index 7% high and 11% (18 cases); dielectric constant κ 4% high and 24% (8 cases, and 2 with no value); Tauc gap 22% low and 29% (27 cases). Over amorphous materials of all sorts, they were 1% high and 2% for 50 bond lengths, and 1% high and 13% for 53 coordination numbers. Between like materials the Tauc gap did no better than predicting no change. There were too few cases to judge dielectric constant κ. No formation energy or thermal conductivity was compared. The check didn't have our DFT code's relaxation, spectra and levels, so the errors with those are untested.", "properties": {"density": {"bar": "met", "least_change_taken_as_resolved": "10%"}, "Young's modulus": {"bar": "missed, with an error in a change of 20%, against a bar of 13% and 44% for predicting no change", "least_change_taken_as_resolved": "22%"}, "refractive index": {"bar": "missed, with an error in a change of 11%, against a bar of 3.5% and 22% for predicting no change", "least_change_taken_as_resolved": "13%"}, "mean bond length": {"bar": "missed, with an error in a change of 2.7% among films, against a bar of 2% and 22% for predicting no change", "least_change_taken_as_resolved": "4%"}, "mean coordination number": {"bar": "missed, with an error in a change of 13% (15% among films), against a bar of 10% and 69% for predicting no change", "least_change_taken_as_resolved": "17%"}}, "failed": {"Tauc gap, between like materials": "an error in a change of 29%, against a bar of 9% and 24% for predicting no change"}}, "atoms_in_the_cell": {"Ge": 21, "In": 10, "Sb": 28, "Se": 39}, "density_g_per_cm3": 5.544, "youngs_modulus_gpa": null, "mean_coordination": 3.265, "mean_bond_length_angstrom": 2.674, "formation_energy_ev_per_atom": -0.156, "refractive_index": 4.502, "tauc_gap_ev": null, "bulk_modulus_gpa": null, "shear_modulus_gpa": null, "hse06_gap_between_levels_at_gamma_ev": 0.592, "failures": ["It gave no response to a field. As VASP had left it, its gap in r²SCAN is under 0.25 eV, which is too narrow for a finite field."], "structure_from_the_learned_potential": {"cubic_cell_side_angstrom": 14.007, "positions_angstrom": {"Ge": [[0.643, 10.784, 2.782], [13.746, 2.675, 4.127], [2.527, 10.077, 7.184], [4.388, 11.561, 2.982], [2.352, 4.727, 1.64], [8.565, 5.605, 3.927], [1.692, 4.738, 9.205], [13.788, 2.804, 6.625], [6.115, 5.33, 1.032], [9.054, 9.625, 9.347], [12.867, 3.193, 11.068], [7.342, 9.933, 12.762], [12.786, 0.929, 1.304], [0.503, 8.825, 8.103], [8.085, 4.781, 7.524], [3.782, 10.09, 4.955], [12.044, 13.652, 11.694], [12.155, 10.231, 3.35], [9.505, 6.781, 8.058], [7.715, 9.667, 5.198], [0.789, 6.368, 7.556]], "In": [[7.75, 5.98, 11.386], [9.785, 12.851, 6.762], [10.807, 10.505, 13.212], [13.872, 7.521, 0.41], [3.361, 3.884, 5.824], [3.207, 8.321, 1.43], [4.846, 6.965, 7.527], [9.944, 6.686, 0.584], [10.989, 3.017, 12.918], [5.603, 11.949, 9.251]], "Sb": [[6.672, 12.85, 3.539], [1.954, 12.575, 7.872], [3.346, 7.831, 11.183], [6.596, 2.159, 12.393], [13.483, 12.41, 6.446], [8.521, 1.224, 5.016], [11.958, 8.336, 5.289], [2.165, 13.08, 2.766], [2.165, 12.981, 13.607], [13.912, 0.856, 10.158], [5.001, 12.715, 13.117], [12.675, 4.225, 2.044], [2.121, 2.424, 7.953], [7.693, 2.947, 2.737], [9.802, 2.16, 9.209], [0.638, 8.808, 10.794], [5.308, 12.674, 6.256], [12.258, 0.764, 7.76], [12.156, 10.076, 7.594], [4.223, 3.31, 13.653], [8.411, 10.691, 2.621], [2.872, 14.0, 5.505], [1.83, 11.486, 10.998], [4.757, 0.509, 10.889], [7.119, 0.664, 0.909], [6.358, 1.273, 6.9], [4.42, 1.295, 1.661], [2.33, 1.533, 12.26]], "Se": [[7.691, 7.062, 2.088], [10.511, 12.002, 3.541], [7.873, 11.314, 10.697], [10.853, 5.952, 3.079], [5.111, 10.056, 1.288], [13.099, 5.159, 6.392], [1.88, 8.929, 3.834], [0.357, 2.45, 0.467], [13.189, 0.371, 3.579], [5.29, 2.706, 3.719], [8.867, 4.518, 13.311], [11.483, 4.264, 9.484], [9.336, 8.342, 12.386], [10.672, 2.009, 1.349], [11.89, 11.378, 11.01], [4.246, 10.668, 11.607], [9.89, 0.789, 11.744], [12.744, 12.988, 13.957], [0.98, 9.954, 0.526], [3.878, 5.519, 9.803], [7.5, 3.806, 9.674], [9.271, 7.714, 5.666], [0.699, 4.692, 11.375], [6.048, 4.967, 6.249], [0.465, 6.159, 2.666], [4.245, 6.1, 2.601], [5.824, 6.712, 12.964], [7.871, 0.138, 8.654], [8.689, 11.772, 13.992], [4.284, 9.309, 8.619], [11.519, 9.069, 1.318], [2.326, 6.742, 13.473], [7.896, 10.76, 7.34], [5.561, 8.421, 5.094], [2.641, 6.475, 5.992], [12.14, 6.06, 13.236], [7.37, 7.612, 9.187], [2.107, 2.962, 3.619], [9.632, 3.218, 6.439]]}}, "structure_relaxed_by_dft": {"cubic_cell_side_angstrom": 14.0, "positions_angstrom": {"Ge": [[0.729, 10.873, 2.87], [13.556, 2.678, 4.091], [2.627, 10.043, 7.368], [4.514, 11.473, 3.057], [2.237, 4.719, 1.442], [8.534, 5.527, 3.946], [1.707, 4.766, 9.133], [13.629, 2.813, 6.605], [6.136, 5.34, 0.93], [9.008, 9.623, 9.246], [12.778, 3.367, 11.032], [7.252, 9.999, 12.86], [12.675, 0.811, 1.297], [0.586, 8.724, 8.012], [8.209, 4.788, 7.592], [3.837, 10.131, 5.109], [12.032, 13.642, 11.724], [12.146, 10.323, 3.365], [9.696, 6.767, 8.046], [7.731, 9.549, 5.063], [0.827, 6.307, 7.412]], "In": [[7.829, 5.93, 11.367], [9.936, 12.805, 6.651], [10.815, 10.573, 13.222], [13.905, 7.624, 0.415], [3.248, 3.658, 5.641], [3.16, 8.233, 1.626], [4.86, 6.835, 7.428], [9.957, 6.789, 0.619], [11.066, 3.029, 12.995], [5.571, 12.072, 9.247]], "Sb": [[6.791, 12.754, 3.449], [1.969, 12.389, 8.489], [3.467, 7.972, 11.129], [6.829, 2.287, 12.435], [13.844, 12.481, 6.573], [8.568, 1.276, 5.016], [11.985, 8.382, 5.186], [2.441, 13.12, 2.802], [2.28, 13.92, 13.55], [13.862, 0.982, 10.252], [4.785, 12.548, 13.323], [12.59, 4.213, 1.984], [1.996, 2.426, 7.894], [7.09, 2.902, 3.137], [9.832, 2.071, 9.217], [0.64, 8.542, 10.669], [5.213, 12.643, 6.439], [12.262, 0.726, 7.832], [12.323, 10.066, 7.462], [4.375, 3.487, 13.229], [8.47, 10.718, 2.305], [2.75, 13.916, 5.585], [1.145, 11.373, 11.121], [5.278, 0.313, 11.13], [6.855, 0.71, 1.151], [6.43, 1.2, 6.92], [4.019, 1.405, 1.345], [2.865, 1.831, 11.401]], "Se": [[7.679, 7.043, 2.138], [10.435, 12.028, 3.479], [7.672, 11.193, 10.668], [10.859, 5.888, 3.069], [5.135, 9.852, 1.436], [12.99, 5.196, 6.4], [1.903, 8.932, 3.985], [0.192, 2.251, 0.251], [13.158, 0.325, 3.579], [4.961, 1.969, 4.467], [8.972, 4.594, 13.357], [11.277, 4.422, 9.556], [9.274, 8.485, 12.481], [10.606, 1.963, 1.408], [11.77, 11.401, 10.908], [3.821, 11.024, 11.305], [9.914, 0.791, 11.828], [12.671, 12.835, 13.939], [1.102, 10.021, 0.616], [3.885, 5.554, 9.789], [7.481, 3.758, 9.71], [9.313, 7.602, 5.623], [0.661, 4.82, 11.281], [6.221, 4.909, 6.288], [0.425, 6.157, 2.606], [4.205, 5.893, 2.55], [5.933, 6.85, 12.894], [8.135, 13.94, 8.58], [8.74, 11.984, 13.948], [4.452, 9.141, 8.672], [11.552, 9.135, 1.346], [2.362, 6.849, 13.484], [7.983, 10.746, 7.176], [5.537, 8.354, 5.126], [2.71, 6.288, 5.859], [12.126, 6.347, 13.125], [7.52, 7.522, 9.173], [1.851, 2.966, 3.487], [9.717, 3.166, 6.501]]}}, "structure_as_vasp_had_left_it": {"cubic_cell_side_angstrom": 14.006, "positions_angstrom": {"Ge": [[0.663, 10.887, 2.846], [13.626, 2.567, 4.208], [2.585, 9.945, 7.2], [4.381, 11.64, 2.946], [2.313, 5.005, 1.315], [8.379, 5.62, 3.953], [1.837, 4.681, 9.132], [13.716, 2.681, 6.702], [6.153, 5.394, 1.002], [9.01, 9.696, 9.367], [12.92, 3.296, 11.026], [7.361, 9.809, 12.929], [12.615, 0.793, 1.396], [0.585, 8.683, 8.061], [8.275, 4.759, 7.518], [3.918, 10.14, 5.001], [12.061, 13.625, 11.776], [12.112, 10.335, 3.422], [9.726, 6.77, 8.029], [7.809, 9.654, 5.162], [0.885, 6.247, 7.467]], "In": [[7.921, 5.991, 11.374], [9.853, 12.994, 6.625], [10.834, 10.571, 13.339], [13.81, 7.613, 0.622], [3.287, 3.715, 5.623], [3.194, 8.487, 1.419], [4.902, 6.731, 7.365], [9.922, 6.611, 0.635], [11.231, 3.118, 13.039], [5.403, 11.998, 9.253]], "Sb": [[6.641, 12.925, 3.438], [2.047, 12.35, 8.227], [3.598, 7.971, 10.905], [6.57, 2.243, 12.316], [13.68, 12.38, 6.587], [8.481, 1.302, 4.985], [12.005, 8.372, 5.259], [2.199, 13.228, 2.773], [2.285, 13.271, 13.628], [13.99, 0.871, 10.313], [5.042, 12.861, 12.971], [12.658, 4.171, 2.144], [2.133, 2.333, 7.88], [7.518, 3.052, 2.821], [9.845, 2.112, 9.305], [0.732, 8.519, 10.723], [5.357, 12.589, 6.256], [12.275, 0.636, 7.934], [12.28, 9.999, 7.603], [4.259, 3.513, 13.53], [8.35, 10.749, 2.477], [2.824, 13.812, 5.67], [1.292, 11.427, 11.125], [4.771, 0.702, 10.656], [6.801, 0.66, 0.82], [6.392, 1.158, 7.005], [4.163, 1.474, 1.577], [2.419, 1.728, 12.094]], "Se": [[7.691, 7.171, 2.069], [10.396, 12.046, 3.562], [7.586, 11.128, 10.796], [10.766, 5.778, 3.123], [5.03, 10.289, 1.081], [13.064, 5.067, 6.506], [1.961, 8.97, 3.824], [0.193, 2.22, 0.444], [13.05, 0.251, 3.683], [5.175, 2.574, 3.865], [8.944, 4.467, 13.297], [11.317, 4.36, 9.637], [9.423, 8.355, 12.478], [10.597, 2.033, 1.424], [11.744, 11.375, 10.996], [3.802, 10.778, 11.348], [9.98, 0.851, 11.865], [12.666, 12.832, 0.022], [0.885, 10.069, 0.569], [4.05, 5.394, 9.693], [7.566, 3.799, 9.661], [9.366, 7.69, 5.625], [0.708, 4.87, 11.24], [6.236, 4.79, 6.236], [0.448, 6.16, 2.761], [4.235, 6.178, 2.474], [5.891, 6.706, 12.865], [7.948, 0.014, 8.73], [8.704, 11.902, 0.017], [4.431, 9.063, 8.545], [11.443, 9.077, 1.471], [2.259, 6.926, 13.519], [8.01, 10.867, 7.263], [5.674, 8.382, 5.062], [2.702, 6.345, 5.828], [12.172, 6.16, 13.278], [7.565, 7.542, 9.139], [1.887, 2.888, 3.544], [9.766, 3.107, 6.476]]}}, "notes_on_the_results": {"why_null": "Values of tauc_gap_ev that aren't known to be sound are left out. Values of youngs_modulus_gpa, bulk_modulus_gpa and shear_modulus_gpa that aren't known to be sound are left out."}, "run_times": ["melt and quench on a learned NEP in LAMMPS, and an anneal on PET-MAD-S 1.6, 6 runs (98 to 102 atoms): 1,141 to 1,363 s each on 4 vCPUs (AMD EPYC).", "r²SCAN+rVV10 relaxation in our DFT code, 6 runs (98 to 102 atoms): 143 to 506 s each on 8 vCPUs (AMD EPYC, Intel Xeon).", "r²SCAN optical spectrum and HSE06 levels in our DFT code, 6 runs (98 to 102 atoms): 99 to 259 s each on 16 vCPUs (AMD EPYC, Intel Xeon)."]}